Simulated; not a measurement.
{"formula": "SnV4S8", "space_group": "F-43m", "property": "refractive index and optical absorption", "method": {"name": "r²SCAN by independent particles, moved to HSE06's gap, without excitons, local fields, phonons or spin–orbit coupling", "program": "dft", "known_error": "We have no test on magnets, and in our tests on 54 other crystals with direct gaps over 1.2 eV, it missed the refractive index measured below the gap by 3% on average."}, "notes": ["HSE06 can open a false gap in a magnetic chalcogenide, pnictide or intermetallic compound of V, Cr, Fe, Co or Ni that is really a metal, or make a real gap far too wide: in one of our tests three times the measured one.", "The onsets share the error of HSE06's gap. In our tests on 44 magnetic insulators of 3d metals, HSE06 missed the measured gap, mostly an edge of absorption, by 0.7 eV on average, and was usually too wide.", "The remaining notes are on the crystal's structure and ground state.", "r²SCAN can choose the wrong magnetic order, or give one to a crystal that really has none."], "caution": "Some of these results are doubtful; see the notes after them.", "structure": {"cell": {"a": 9.986}, "sites": [["Sn", "4a", 0, 0, 0], ["V", "16e", 0.3924, 0.3924, 0.3924], ["S", "16e", 0.1396, 0.1396, 0.1396], ["S", "16e", 0.6236, 0.6236, 0.6236]], "relaxed_in": "r²SCAN", "starting_structure": "a calculated one, made by putting other elements into a structure from the Materials Project or the Crystallography Open Database and relaxing it with the learned potential PET-OMat"}, "values": {"refractive_index_at_long_wavelengths": 3.26, "electronic_permittivity": 10.6, "refractive_index_at_589_nm": 3.16, "abbe_number": null, "onset_of_direct_absorption_at_1_per_μm_eV": 1.3, "onset_above_band_gap_eV": 0.1, "onset_of_direct_absorption_at_10_per_μm_eV": 1.42, "direct_absorption_at_589_nm_per_μm": 8.4, "efficiency_of_an_ideal_solar_cell_0.5_μm_thick_by_direct_absorption_percent": 30.4}, "ground_state": {"method": "r²SCAN", "program": "dft", "energy_above_hull_meV_per_atom": 12, "magnetic_order": "antiferromagnetic"}, "notes_on_the_results": {"notes": ["Every transition is moved up by 0.89 eV, which makes the least direct gap 1.22 eV, as in HSE06. That is also its band gap, to within 0.02 eV.", "The transition across r²SCAN's least direct gap is forbidden or nearly so: its Kane energy 2|p|²/m is under 0.01 eV. The first transition at that point whose mean Kane energy is 1 eV or more lies 2.82 eV higher.", "The polarisations' onsets lie close together: their spread, from where one reaches 1 per μm to where all do, is 0.08 eV.", "Up to 8 eV, the mean ε₂, smoothed, has peaks of 9.3 at 1.6 eV, 9.0 at 2.7 eV, 8.4 at 4.0 eV and 11 at 5.3 eV.", "Light of 589 nm lies above the direct gap, so the index there is the real part of a complex one, which we haven't tested and which can change fast with the wavelength. The mean index rises by 1.1146 from 656 to 486 nm, for an Abbe number of 2.0, which doesn't count, since the crystal absorbs at or near those wavelengths.", "Sunlight (AM1.5G) offers 39.7 mA/cm² above the band gap of 1.20 eV, of which a film 500 nm thick on a mirror, with no reflection at its front, absorbs 36.4. With only the radiative loss of a perfect absorber with that gap, a film's efficiency would be 30.4%. That is as uncertain as the absorption near the edge.", "The shift exceeds the gap that it corrects, so the strength of the absorption near the edge is uncertain. Where that absorption is strong, the index is uncertain too, even at long wavelengths. In a magnet one shift for all transitions is crude, and those within an ion's own shell, which colour many such crystals, are missing. Its magnetic order, with its orbitals, has less symmetry than the given structure, and so adds to any difference between polarisations. Domains, or warmth, would average that part out.", "The order of its spins splits polarisations that the given structure makes alike, so the spread of the onsets is unsure, and the birefringence may owe something to that order.", "The remaining notes are on the crystal's structure and ground state.", "In its magnetic order, a distortion strains the crystal by up to 1.1% and shifts atoms by up to 0.04 Å, which is averaged out in the structure that is given.", "Calculated moments can open a gap as narrow as this crystal's in one that is really a metal, as r²SCAN's do in TaSe₂, though a real gap may also be wider."]}, "run_times": {"this_property": ["HSE06 single point with band energies, 2 runs (26 atoms, 18 k-points, bands at 6 k-points, spin-polarised): 7.6 to 37 min each on 16 vCPUs (AMD EPYC).", "PBEsol+U single point, 3 runs (26 atoms, 4 k-points, spin-polarised): 20 to 33 s each on 4 vCPUs (AMD EPYC), summing to 75 s.", "PBEsol+U search for the lowest filling of the orbitals (26 atoms, 4 k-points, spin-polarised, light settings): 6.8 min on 4 vCPUs (AMD EPYC).", "PBEsol+U single point (26 atoms, 4 k-points, spin-polarised): 18 s on 4 vCPUs (AMD EPYC).", "r²SCAN single point with independent-particle optics, 2 runs (26 atoms, 108 k-points, spin-polarised): 81 s (1 k-point for the optics, 72 empty bands) and 20 min (137 empty bands) on 16 vCPUs (AMD EPYC).", "Together these used 18 vCPU-hours."]}}